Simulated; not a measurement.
{"formula": "Sr4Ni3Bi8", "space_group": "P-4m2", "property": "relaxed structure and formation energy", "method": {"name": "r²SCAN+rVV10", "program": "dft"}, "notes": ["A learned potential took the relaxation's first steps, and DFT finished it. No distortion of lower symmetry was looked for, except any that an order of spins or orbitals brings, so the crystal may be unstable against one.", "The values with spin–orbit coupling rest on a further run, with no atom moved. All the others leave it out.", "The hull is built from a list of measured and predicted phases of these elements, in the same method. Most of those were relaxed by a learned potential and then loosely by DFT, which in a few left the potential's cell as it was.", "In our tests the cohesive energies of 22 transition metals missed by 0.4 eV per atom on average, and a compound carries its elements' errors in proportion.", "Without spin–orbit coupling, which lowers free atoms of Tl, Pb, Bi and Po, the cohesive energy is too high.", "The states at the Fermi level are averaged over about 0.1 eV.", "A label such as Sr1 counts that element's sites, in the structure's order.", "Our list of phases has no other structure of this formula, so none was compared."], "structure": {"cell": {"a": 4.557, "c": 20.895}, "sites": [["Sr", "2g", 0, 0.5, 0.1209], ["Sr", "2g", 0, 0.5, 0.6195], ["Ni", "1a", 0, 0, 0], ["Ni", "1b", 0.5, 0.5, 0], ["Ni", "1c", 0.5, 0.5, 0.5], ["Bi", "2e", 0, 0, 0.2487], ["Bi", "2f", 0.5, 0.5, 0.2512], ["Bi", "2g", 0, 0.5, 0.4465], ["Bi", "2g", 0, 0.5, 0.9389]], "relaxed_in": "r²SCAN+rVV10", "before_relaxation": {"source": "a calculated one from the Alexandria database", "space_group": "P-4m2", "cell": {"a": 4.63, "c": 20.977}, "sites": [["Sr", "2g", 0, 0.5, 0.12], ["Sr", "2g", 0, 0.5, 0.6195], ["Ni", "1a", 0, 0, 0], ["Ni", "1b", 0.5, 0.5, 0], ["Ni", "1c", 0.5, 0.5, 0.5], ["Bi", "2e", 0, 0, 0.249], ["Bi", "2f", 0.5, 0.5, 0.2505], ["Bi", "2g", 0, 0.5, 0.4459], ["Bi", "2g", 0, 0.5, 0.938]]}}, "values": {"formation_energy_eV_per_atom": -0.487, "energy_above_hull_meV_per_atom": 94, "cohesive_energy_eV_per_atom": 3.35, "band_gap_eV": 0.0, "states_at_fermi_level_per_eV_per_atom": 0.6, "unenhanced_sommerfeld_coefficient_mJ_per_K2_per_mol_of_atoms": 1.42, "density_g_per_cm3": 8.41, "volume_Å3_per_atom": 28.92, "magnetic_order": "none", "formation_energy_with_spin_orbit_eV_per_atom": -0.481, "band_gap_with_spin_orbit_eV": 0.0, "states_at_fermi_level_with_spin_orbit_per_eV_per_atom": 0.66, "dimensions_of_bonding": 3, "is_polar": false, "nearest_neighbours_Å": {"Ni–Bi": 2.54, "Bi–Bi": 3.22, "Sr–Ni": 3.38}, "neighbours": {"Sr1": "4 Ni at 3.40 Å and 8 Bi (4 at 3.46, 2 at 3.51 and 2 at 3.55 Å) [1 more Bi at 3.80 Å]", "Sr2": "2 Ni at 3.38 Å and 9 Bi at 3.50 to 3.61 Å", "Ni1 and Ni2": "4 Bi at 2.61 Å, 4 Ni at 3.22 Å and 4 Sr at 3.40 Å", "Ni3": "4 Bi at 2.54 Å and 4 Sr at 3.38 Å", "Bi1 and Bi2": "4 Bi at 3.22 Å and 4 Sr at 3.51 to 3.57 Å", "Bi3": "2 Ni at 2.54 Å (128° apart) and 5 Sr (4 at 3.50 and 1 at 3.61 Å)", "Bi4": "4 Ni at 2.61 Å and 4 Sr at 3.46 Å [1 more Sr at 3.80 Å]"}, "lowest_mixture_of_other_formulas": [{"formula": "SrBi2", "space_group": "P2_1/m", "share_of_atoms": 0.8, "formation_energy_eV_per_atom": -0.726, "structure_is_by_analogy": true}, {"formula": "Ni", "share_of_atoms": 0.2}], "energy_above_that_mixture_meV_per_atom": 94}, "notes_on_the_results": {"notes": ["The formation energy is relative to fcc Sr (ferromagnetic in r²SCAN+rVV10, unlike the real metal; the moments lower that metal by about 8 meV per Sr atom), ferromagnetic fcc Ni and rhombohedral Bi.", "No lower state came from starting with parallel or opposed spins."], "on_the_method": {"known_error": "On compounds with a large volume per atom in our tests, it missed measured formation enthalpies by 0.06 eV per atom and volumes by 1.7% on average. Its competing phases and elements may have used any of our builds. Put on one zero, their energies agreed within 0.13 meV per atom in nine of ten, but about one magnetic run in fifty ended in another state."}}, "run_times": {"relaxation_and_ground_state": ["The learned potential PET-OMat, first guess at the structure, which DFT may not use (15 atoms): 9 s on 4 vCPUs (AMD EPYC).", "r²SCAN+rVV10 single point, 4 runs (15 atoms): from 25 s (72 k-points, light settings) to 56 s (32 k-points, spin-polarised) on 4 vCPUs (Intel Xeon), summing to 2.4 min.", "r²SCAN+rVV10 single point, 8 runs: from 17 s (15 atoms, 72 k-points, spin-polarised, light settings) to 77 s (30 atoms, 50 k-points, spin-polarised, light settings) on 16 vCPUs, summing to 4.7 min.", "r²SCAN+rVV10 relaxation (15 atoms, 98 k-points, 5 steps): 27 s on 16 vCPUs (Intel Xeon).", "r²SCAN+rVV10 single point with band energies (15 atoms, 98 k-points, bands at 75 k-points): 29 s on 16 vCPUs (Intel Xeon).", "r²SCAN+rVV10 single point with density of states (15 atoms, 50 k-points, 400-point k-mesh for the density of states): 30 s on 16 vCPUs (Intel Xeon).", "r²SCAN+rVV10+SOC single point with density of states (15 atoms, 50 k-points, 400-point k-mesh for the density of states): 2.2 min on 16 vCPUs (Intel Xeon).", "Together these used 2.4 vCPU-hours."]}}